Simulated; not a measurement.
{"formula": "HfSe2", "space_group": "P-3m1", "property": "self-trapping of a carrier as a small polaron", "of": {"carrier": "hole"}, "method": {"name": "r²SCAN+rVV10 supercell at one k-point, searched from several distortions in PBEsol, with the carrier's self-interaction avoided by taking its energy from an orbital of the distorted, neutral cell and its forces from a run with a twentieth of it", "program": "VASP 6.6.1, with our DFT code for the permittivities", "known_error": "In 34 cases in oxides and halides, of which only three were free holes, it agreed with measurement on whether a carrier traps itself."}, "notes": ["A starting distortion around a single atom was calculated for Se, and for no other element.", "The values leave out spin–orbit coupling.", "The remaining notes are on the crystal's structure and ground state.", "With spin–orbit coupling a gap in r²SCAN+rVV10 is usually too narrow, so it needn't be nearer the real one than the gap without."], "caution": "The crystal's structure or ground state is in some doubt; see the notes after the results.", "values": {"trapping_energy_eV": 0.0}, "structure": {"cell": {"a": 3.752, "c": 6.207}, "sites": [["Hf", "1a", 0, 0, 0], ["Se", "2d", "1/3", "2/3", 0.2511]], "relaxed_in": "r²SCAN+rVV10", "starting_structure": "a calculated one from the Materials Project"}, "ground_state": {"method": "r²SCAN+rVV10", "program": "our DFT code", "energy_above_hull_meV_per_atom": 0, "magnetic_order": "none"}, "notes_on_the_results": {"notes": ["The supercell has 54 atoms, and its images lie 11.3 Å apart. In that cell, at one mean-value k-point, away from Γ, VASP relaxed three starting distortions with PBEsol, in which none bound the hole, and then the likeliest of them with r²SCAN+rVV10. In r²SCAN+rVV10, at that k-point, the undistorted cell's highest filled orbital is 91% on Se and 9% on Hf, counting only what lies within spheres about the atoms.", "No self-trapped hole was found. From the likeliest starting structure it spread too far to count as localised in both functionals, even when the forces that it exerts on the atoms were artificially increased. So the trapping energy is given as 0. A large polaron, wider than the cell, isn't ruled out.", "The remaining notes are on the crystal's structure and ground state.", "At its size, the gap in r²SCAN+rVV10 is typically 20 to 40% too narrow, by our tests, and can be under half the real one."]}, "run_times": {"this_property": ["Our DFT code, r²SCAN single point, 2 runs (3 atoms): 5 s (144 k-points) and 8 s (600 k-points) on 4 vCPUs (AMD EPYC).", "Our DFT code, r²SCAN single point with band energies, 3 runs (3 atoms, 320 k-points): from 5 s (bands at 15 k-points) to 7 s (bands at 207 k-points) on 4 vCPUs (AMD EPYC), summing to 18 s.", "Our DFT code, r²SCAN DFPT Γ-point phonons, permittivity and Born charges with their ground state (3 atoms, 243 k-points, 1,125-point k-mesh for the density and further k-points of its own for the field's response): 58 s on 4 vCPUs (AMD EPYC)."]}}